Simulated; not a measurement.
{"step": "Cu(CF3C(O)CC(CF3)O)(vtms)* → Cu(vtms)* + CF3C(O)CC(CF3)O*", "abbreviations": {"vtms": "vinyltrimethylsilane, SiC5H12"}, "face": "Cu(111)", "about": "Part of a network of reactions for the thermal atomic layer deposition of Cu on itself. The slab was cut from the crystal at rev-vdW-DF2's lattice (a = 3.608 Å), and is 6.2 Å thick, with its lowest 50% of atoms held. In rev-vdW-DF2's tests of this slab with Cl, CO and an adatom, a finer k-mesh than the energies' moved an energy of adsorption by up to 0.02 eV (1.4%), a wider cell (where the site was the same) by 0.03 eV (2.2%), and more held layers by 0.04 eV (3.0%), where the percentages are of those energies' mean size.", "method": "Plane-wave PAW DFT in our DFT code. rev-vdW-DF2 made the structures and vibrations, from starts that learned potentials proposed, and r²SCAN+rVV10, optB88-vdW and RPBE are single points on those structures. optB88-vdW is close kin to rev-vdW-DF2, so their agreement shows little, and RPBE has no dispersion, so it binds large fragments too weakly. A star marks what is adsorbed. Each fragment is alone in its cell on a clean face, where a film that grows is crowded and rough. Energies are electronic, with no zero-point energy unless they say so. The slab is Cu100, with its lowest 50 atoms held, in a cell of 1.41 nm² by 25 Å, with a dipole correction. Its k-mesh is 2×2 shifted for structures and 3×3 shifted for energies, which are extrapolated from a Gaussian smearing of 0.2 eV. Each energy had a search for lower electronic states. rev-vdW-DF2's also tested for a magnet, and the other methods have spin only where it found one. Wavenumbers are with the slab held still, so by the reduced mass the stretch of a bond to one of its atoms is too low, by up to about half where that atom is much the lighter. Reactants and products are each at their lowest found, and apart, from runs that aren't among those timed here. Atoms count as bonded within 1.22 times the sum of their covalent radii plus 0.1 Å, and hollows of different stacking aren't told apart.", "search": "The learned potential PET-MAD began 32 scans, and refined the lowest, which it also tried at 24 other places. Another learned potential climbed from 32 copies of the lowest tops. DFT tried 3 of the lowest paths, and a lower one may exist. Moves between sites and conformers are taken to be faster than the step. One calculator jumped between all these structures, which is the likely cause of any warning on its trajectory's energy.", "known_errors": ["Against 15 barriers of small molecules on Ru, Rh, Ir and NiAl, derived from measurements (three are those of functionals that match molecular beams, one of them RPBE), the mean absolute error was 0.41 eV (46% of the mean size) in rev-vdW-DF2, 0.50 (55%) in r²SCAN+rVV10, 0.35 (39%) in optB88-vdW and 0.16 (18%) in RPBE. On average rev-vdW-DF2 put the 7 from the gas 0.56 eV (77%) too low, the 5 splittings on the surface 0.29 eV (31%) too low and the 3 recombinations 0.28 eV (22%) too high. In rev-vdW-DF2, 29 differences between them of over 0.2 eV (0.87 on average) were 58% off, and 86% had the right sign. So rev-vdW-DF2 missed our pass mark (0.2 eV and 25%, with differences under 50% off and 85% right in sign). RPBE met it. Trends between faces are barely tested. No measured case had a halogen, a precursor or a large ligand, or was on Mo or a silicide.", "In all 26 whole reactions that were checked against tabulated enthalpies (of metal halides, carbonyls and RuO₄), all four methods put the way from the gaseous precursor to the film too far uphill, by a mean 1.6 to 1.9 eV a molecule (47% to 57% of the mean size). Their spread doesn't show this error, and how it's shared among the steps is unknown.", "A random 162 steps were searched again on PET-MAD alone, about three times as hard and from another seed. In rev-vdW-DF2 its top was over 0.1 eV lower (about 14% of a typical barrier) in 24, and that much higher in 11. Only 10 of the lower ones were converged saddles that lead to the products, and those were at most 0.5 eV lower.", "As a test of the program alone, VASP made r²SCAN+rVV10 single points on the same structures for 1099 steps of smaller fragments without spin. Its barriers differed from our DFT code's by a mean 0.004 eV (0.6% of their mean size), and by at most 0.03."], "outcome": "In DFT a rough band between a minimum of the reactants and one of the products showed no saddle above both, so the top is the highest minimum on it.", "top_above_the_reactants_eV": {"rev-vdW-DF2": 0.04, "r²SCAN+rVV10": 0.07, "optB88-vdW": 0.02, "RPBE": 0.02, "range": "0.05 eV, of values near zero (0.05 eV without RPBE)"}, "reaction_energy_eV": {"rev-vdW-DF2": 0.21, "r²SCAN+rVV10": 0.24, "optB88-vdW": 0.27, "RPBE": -0.13, "range": "0.40 eV, 188% of their mean size (0.06 eV without RPBE)", "signs": "differ, but only by RPBE's"}, "rates": {"about": "By transition-state theory, at kT/h over the highest in free energy of the top and the two sides, with no tunnelling, diffusion or count of equivalent paths. Where two fragments meet, a constant is per site, and is to be multiplied by both coverages. The adsorbate's atoms vibrate harmonically on a rigid slab, with imaginary modes and those under 50 cm⁻¹ raised to that, which understates the entropy of what is loosely bound.", "°C": [200, 300, 400], "forward": {"rev-vdW-DF2_zero_point_change_to_the_top_eV": -0.01, "rev-vdW-DF2_prefactor_over_the_top_at_300_°C_per_s": "2.1e+13", "log10_rate_constant_per_s": {"rev-vdW-DF2": [11.3, 11.8, 12.2], "r²SCAN+rVV10": [11.0, 11.5, 11.9], "optB88-vdW": [10.7, 11.3, 11.7], "RPBE": [13.0, 13.1, 13.1], "range": [2.3, 1.8, 1.4], "range_without_RPBE": [0.6, 0.5, 0.5]}}, "backward": {"rev-vdW-DF2_zero_point_change_to_the_top_eV": -0.01, "rev-vdW-DF2_prefactor_over_the_top_at_300_°C_per_s": "5.7e+12", "log10_rate_constant_per_s": {"rev-vdW-DF2": [13.0, 13.1, 13.1], "r²SCAN+rVV10": [13.0, 13.1, 13.1], "optB88-vdW": [13.0, 13.1, 13.1], "RPBE": [11.0, 11.3, 11.6], "range": [2.0, 1.8, 1.5], "range_without_RPBE": [0.0, 0.0, 0.0]}}}, "in_rev-vdW-DF2": {"apart": {"Cu(CF3C(O)CC(CF3)O)(vtms)*": "Cu to 3 Cu; O to 1 Cu (×2); C to 2 Cu", "Cu(vtms)*": "Cu to 3 Cu", "CF3C(O)CC(CF3)O*": "O to 1 Cu (×2); C to 2 Cu"}, "along_the_path": {"before": {"eV_against_the_top_on_the_structures_mesh": 0.0, "parting_Cu1–O24_Å": 2.18, "bonded": "Cu to 2 Cu; O to 1 Cu (×2); C to 2 Cu"}, "top": {"eV_against_the_top_on_the_structures_mesh": 0.0, "parting_Cu1–O24_Å": 2.18, "bonded": "Cu to 2 Cu; O to 1 Cu (×2); C to 2 Cu"}, "after": {"eV_against_the_top_on_the_structures_mesh": -0.1, "parting_Cu1–O24_Å": 3.42, "bonded": "Cu to 3 Cu; O to 1 Cu (×2); C to 2 Cu"}}, "at_the_top": {"bonds_to_the_slab_Å": {"Cu1–Cu(s)": [2.43, 2.43], "O20–Cu(s)": [2.0], "C22–Cu(s)": [2.09, 2.18], "O24–Cu(s)": [2.09]}, "own_bonds_Å": {"Cu1–C2": 2.09, "Cu1–C5": 2.1, "C2–C5": 1.38, "C5–Si7": 1.91, "Si7–C8": 1.88, "Si7–C12": 1.87, "Si7–C16": 1.88, "O20–C21": 1.27, "C21–C22": 1.42, "C22–C23": 1.4, "Cu1–O24": 2.18, "C23–O24": 1.29, "C23–C25": 1.54, "C25–F26": 1.36, "C25–F27": 1.35, "C25–F28": 1.36, "C21–C29": 1.55, "C29–F30": 1.36, "C29–F31": 1.36, "C29–F32": 1.35}, "bader_charge_e": -0.75, "bader_charges_e": {"Cu1": 0.43, "C2": -0.12, "C5": -0.71, "Si7": 2.79, "C8": -0.73, "C12": -0.73, "C16": -0.7, "O20": -1.1, "C21": 0.83, "C22": -0.3, "C23": 0.75, "O24": -1.13, "C25": 1.74, "F26": -0.63, "F27": -0.63, "F28": -0.62, "C29": 1.75, "F30": -0.62, "F31": -0.64, "F32": -0.62}, "work_function_eV": {"clean": 5.04, "with_it": 4.82}, "d_band_centre_of_the_bonded_atoms_when_clean_eV": -2.45, "largest_move_of_a_slab_atom_Å": 0.16, "wavenumbers_cm-1": "18 24 26 33 40 48 55 59 64 71 77 83 92 106 118 131 135 138 142 155 157 163 170 179 198 209 223 249 264 282 305 319 334 374 390 413 450 483 489 495 542 559 569 596 616 642 663 679 684 685 693 704 743 747 749 829 834 838 840 939 962 1004 1050 1064 1074 1111 1118 1145 1229 1234 1238 1241 1246 1279 1346 1381 1393 1396 1405 1410 1415 1432 1470 1496 2877 2916 2941 2967 2985 2989 3004 3005 3006 3013 3017 3092", "structure_Å": "Cu1 0.00 0.00 1.97; C2 -0.70 0.57 3.85; H3 -1.23 1.52 3.68; H4 0.21 0.64 4.46; C5 -1.25 -0.65 3.52; H6 -2.26 -0.63 3.07; Si7 -0.61 -2.30 4.21; C8 1.23 -2.46 3.88; H9 1.44 -2.58 2.80; H10 1.79 -1.57 4.23; H11 1.65 -3.34 4.40; C12 -1.57 -3.72 3.45; H13 -1.39 -3.78 2.36; H14 -1.27 -4.68 3.89; H15 -2.66 -3.61 3.60; C16 -0.93 -2.24 6.07; H17 -0.62 -3.18 6.55; H18 -0.37 -1.41 6.54; H19 -2.00 -2.09 6.28; O20 1.72 5.73 1.99; C21 1.57 4.59 2.51; C22 1.82 3.35 1.87; C23 2.18 2.17 2.54; O24 1.95 0.97 2.12; C25 3.13 2.16 3.75; F26 4.31 1.59 3.39; F27 3.40 3.39 4.24; F28 2.62 1.42 4.77; C29 0.81 4.67 3.86; F30 -0.43 5.18 3.63; F31 0.64 3.48 4.47; F32 1.43 5.50 4.72; Cu(s) 0.63 -1.17 -0.07; Cu(s) -0.69 1.14 -0.07; Cu(s) 1.95 5.67 0.01; Cu(s) 0.64 3.31 0.15; Cu(s) 3.15 3.35 0.15; Cu(s) 1.86 0.99 0.03"}}, "notes": ["Whatever has over nine atoms other than H is in a wider cell than the rest. Each energy is taken against its own cell's clean slab.", "Another path has a saddle in rev-vdW-DF2, at +0.14 eV from this top.", "In rev-vdW-DF2, r²SCAN+rVV10, optB88-vdW the top lies below the reactants or the products, so the barrier is only the rise to the higher of those."], "notes_on_the_results": {"doubts": ["The minimum just after the top lies 0.27 eV below the products apart, so the way back from there is that much higher."]}, "run_times": ["a search for a fragment's poses with the learned potential PET-MAD (132 atoms): 1,846 s on 16 vCPUs (AMD EPYC).", "a search for a step's saddles with the learned potential PET-MAD (132 atoms): 1,431 s on 16 vCPUs (AMD EPYC).", "rev-vdW-DF2 search for a saddle and its ends in our DFT code, with the learned potential PET-MAD choosing the steps, 2 runs (132 atoms): 363 to 6,580 s each on 16 vCPUs (AMD EPYC, Intel Xeon).", "rev-vdW-DF2 relaxation of a slab in our DFT code (100 atoms): 52 s on 16 vCPUs (AMD EPYC).", "rev-vdW-DF2 single point on a slab in our DFT code, with a search for lower electronic states, 2 runs (100 atoms): 39 to 812 s each on 16 vCPUs (AMD EPYC, Intel Xeon).", "r²SCAN+rVV10 single point on a slab in our DFT code, with a search for lower electronic states, 2 runs (100 to 132 atoms): 264 to 557 s each on 16 vCPUs (AMD EPYC, Intel Xeon).", "optB88-vdW single point on a slab in our DFT code, with a search for lower electronic states, 2 runs (100 to 132 atoms): 194 to 239 s each on 16 vCPUs (AMD EPYC, Intel Xeon).", "RPBE single point on a slab in our DFT code, with a search for lower electronic states, 2 runs (100 to 132 atoms): 118 to 215 s each on 16 vCPUs (Intel Xeon).", "searches for saddles and their ends with a learned potential, and not DFT (132 atoms): 28 s on one shared H100.", "a run of our DFT code that needed more memory (132 atoms): 979 s on 16 vCPUs (AMD EPYC).", "rev-vdW-DF2 single point on a slab in our DFT code, with a search for lower electronic states (132 atoms): 367 s on 32 vCPUs (AMD EPYC).", "rev-vdW-DF2 force constants of an adsorbate by finite differences in our DFT code, 6 runs (132 atoms): 982 to 3,400 s each on 16 vCPUs (AMD EPYC, Intel Xeon)."]}